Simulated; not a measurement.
{"title": "Br₂ breaking the Ge–Ge dimer bond of (*Ge)₂(*GeBr)GeBr, on Ge(100)-(2×1), with one Br on each dimer atom", "sort": "cleavage of a dimer bond", "process": "chemical etching, by neutral molecules or atoms in a vacuum, with no ions, light or solvent", "equation": "(*Ge)₂(*GeBr)GeBr + Br₂(g) → (*Ge)₂GeBr₂ + *GeBr₂", "notation": "A star marks an atom that is bound to the rest of the solid, a dot a dangling bond, and (g) one molecule or atom in the gas.", "surface": "Ge(100)-(2×1), with one Br on each dimer atom. It was made from the H-ended face, with Br in place of each H.", "molecules": ["Br₂, bromine"], "series": [{"series": "A molecule breaks one of a surface atom's bonds (the proton's relay: none; the surface: Ge(100)-(2×1), with one Br on each dimer atom; the site: 1; the bond: to *GeBr (a dimer bond); the atom's end groups: Br; the atom's bonds to the solid: 3)", "what_changes": "the etchant", "here": "Br₂"}, {"series": "A molecule breaks one of a surface atom's bonds (the etchant: Br₂; the proton's relay: none; the surface: Ge(100)-(2×1), with one Br on each dimer atom; the site: 1; the atom's end groups: Br; the atom's bonds to the solid: 3; the kind of bond: one to the solid)", "what_changes": "the bond", "here": "to *GeBr (a dimer bond)"}, {"series": "A molecule breaks one of a surface atom's bonds (the etchant: Br₂; the proton's relay: none; the atom's end groups: Br; the atom's bonds to the solid: 3; the kind of bond: one to the solid)", "what_changes": "the surface and its site, and where an atom has unlike bonds the one that breaks", "here": "Ge(100)-(2×1), with one Br on each dimer atom; site 1; (*Ge)₂(*GeBr)GeBr; bond to *GeBr (a dimer bond)"}, {"series": "A molecule breaks one of a surface atom's bonds (the etchant: Br₂; the proton's relay: none; the surface: Ge(100)-(2×1), with one Br on each dimer atom; the site: 1; the atom's end groups at first: Br; the kind of bond: one to the solid; the earlier steps' gas: Br₂)", "what_changes": "the number of earlier steps on that atom, and where an atom has unlike bonds the one that breaks", "here": "0, (*Ge)₂(*GeBr)GeBr, bond to *GeBr (a dimer bond)"}, {"series": "A molecule breaks one of a surface atom's bonds (the etchant: X₂; the proton's relay: none; the surface: Ge(100)-(2×1), with one X on each dimer atom; the site: 1; the bond: to *GeX (a dimer bond); the atom's end groups: X; the atom's bonds to the solid: 3)", "what_changes": "the halogen X", "here": "Br"}], "method": {"slab": "The slab was cut from the bulk crystal, with 7 atomic layers and an H-capped back. The lowest 2 layers and their H are held. For this record DFT relaxed all but the 32 held atoms of the slab's 80 (Ge₅₆H₁₆Br₈), in a periodic cell of 11.31 by 11.31 Å at 90° (1.28 nm²) that is 30 Å high. The cell's sides and the held atoms' places were set beforehand, with our DFT code, another plane-wave PAW code.", "dft": "Plane-wave PAW DFT in VASP 6.6.1, with a cutoff of 500 eV, a 2×2 mesh of k-points shifted from Γ by 0.5 and 0.5 of a step, Gaussian smearing of 0.01 eV and a dipole correction. Each gas is one molecule in a box, at the same cutoff. The PAW datasets are VASP's Br_GW, Ge_GW, Ge_d and H_GW, whose projectors are applied in real space on slabs. Of an element's two, the one with the d shell as valence is for its atoms in the bonds that the search named, those that leave, those bound to N, O or F before the step, and a gas's. Structures were converged on r²SCAN+rVV10's own forces, to 0.03 eV/Å unless a doubt says otherwise, by our optimiser, in which a learned potential only chooses the next point. Each energy is then a single point from a fresh start, with its total moment held at a whole number. Where a closed shell on a slab had orbitals that polarise easily, or a narrow gap, a start with opposed moments was tried too, and a triplet if that won, if the gap was narrow or, in r²SCAN+rVV10, if one atom had filled and empty levels close together. A molecule with a small gap was tried at other total moments. Other methods began from r²SCAN+rVV10's moments, and on a slab kept an open shell's total. The lowest state is given, and that search can miss a lower one. The values in HSE06-D3(BJ), rev-vdW-DF2 and RPBE are such single points on r²SCAN+rVV10's structures, and not those methods' own minima or saddles. RPBE has no dispersion term, so can put a state that dispersion binds, as it does a large adsorbed molecule, far too high. Short launches in RPBE start each run, seed its spins, and print the charges of r²SCAN+rVV10's orbitals, which they then hold still. Their energies and forces, of which VASP can warn, aren't used. HSE06's exact exchange is on VASP's coarser grid (PRECFOCK = Fast), which by an estimate puts about 1% of such cases off by 0.02 to 0.05 eV, or over 10% of a small value.", "search": "Paths were searched with the potential PET-MAD (PET-MAD-S 1.6, learned from r²SCAN without spin), with D3(BJ) added. From 1 choice of reacting atoms it relaxed 80 poses with the bonds half made, tried to climb from 2 of them to saddles, and drove the bonds from 26 other starts, and found 0 paths. 2 of the lowest paths were then tried in DFT. The record gives one that runs downhill from the gas if there is one, and otherwise the lowest, preferring those without side reactions. Each saddle has a negative curvature in DFT, and was followed down on both sides. A lower path, or another reaction altogether, may exist. Any barrier between the gas and the path's start wasn't searched for in DFT. Beside those counts, a second search from 22 new starts, with another learned potential, offered DFT two further paths. The path that is given came from it. Paths that begin after some other reaction were refused. That was so for 26 of the first search's tries, so another reaction may come first. The lowest product was also sought by a second search, from new starts.", "clusters": "A value “on a cluster” is the slab's in HSE06-D3(BJ), plus the named method's less HSE06-D3(BJ)'s on H12Br4Ge9, which is cut from each structure around the reacting atoms, with H on its 12 cut bonds. A gas is its own cluster. Those runs are PySCF's, all-electron and scalar-relativistic (X2C), with density fitting and no counterpoise correction. The functionals are in x2c-TZVPPall with added diffuse functions, and the VV10 and rVV10 terms are evaluated on densities that were converged without them. Whatever the cluster leaves out, such as most of a molecule's binding by dispersion, stays the hybrid's. As a test of the cut, the change from r²SCAN+rVV10 to HSE06-D3(BJ) in the barrier differs by 0.02 eV between cluster and slab, or 3% of that value. In six steps of deposition, ωB97M-V's values on a cluster lay a mean 0.07 eV (6%) from its values on the whole slab in our DFT code, mostly binding more, and 0.19 eV (25%) for one adsorption.", "zero_point_terms": "They are harmonic, from the vibrations of 10 atoms at and around the reacting bonds, with all the others held. DFT's are from central differences of 0.03 Å, which soften the turning of an X–H, so that a free H₂'s or HF's reads up to about 200i cm⁻¹. "}, "known_errors": ["Where 17 saddles from the same search were set against experiments, mostly for small molecules on silicon and metals, r²SCAN+rVV10's energy from the gas was off by 0.38 eV on average (70% of their mean size), and too low in 16. Against seven measured activation energies of eliminations from silanes, halodisilanes and germanes in the gas, r²SCAN+rVV10 with zero-point terms was off by 0.18 eV on average (8%), and missed our mark on the changes between like reactions (0.28 eV off, or about 100% of their mean size). On those molecules ωB97M-V (7%) and CCSD(T) (5%) met our marks. The highest step of one atom's removal didn't predict the measured activation energies of eight whole etches of Si and SiO₂, and missed our mark. Three of those, all by halogens or their atoms, had a stage for which no path to a stable product was found, and the other five were off by 0.8 eV on average (about 80%). These checks, and any counts of repeated searches, are from calculations in our DFT code, another code. The quickest 26 of 28 steps that were searched afresh in both codes had the same sort of outcome, though in one a search found only a part of the path. Their r²SCAN+rVV10 barriers and other energies differed by a mean 0.018 eV (under 2%), and by at most 0.05 eV but for two reaction energies (0.13 and 0.28 eV), whose searches probably found different products. The other 2 weren't compared.", "In a random 44 steps with a whole barrier, a harder search from another seed moved that by a mean 0.04 eV (3%), and lowered no highest saddle by over 0.05 eV, but in two it found only a barrier 0.3 or 0.5 eV (5 or 48%) higher. Of eight with a partial or stray path, it lowered one by 1.05 eV (75% of those barriers' mean). Of 11 with no barrier, it gave a saddle in one. ", "Energies are electronic ones, extrapolated to no smearing, with no zero-point, thermal or entropy terms and no spin–orbit coupling. They hold for this slab and coverage, and the slab's size wasn't varied for this case."], "doubts": ["In this step both of the molecule's halves form new bonds. A step in which one atom is taken and the rest escapes as a radical wasn't searched, and may be easier."], "reacting_bonds": {"mechanism_searched": "The reacting Ge atom gains Br, and the Ge atom from which it parts gains Br.", "site_and_mechanism": "directly", "bonds_to_form": ["Ge49–Br81", "Ge52–Br82"], "bonds_to_break": ["Br81–Br82", "Ge49–Ge52"]}, "outcome": "Two saddles were found on the path.", "values": [{"quantity": "barrier", "definition": "The energy of saddle 1 less that of the path's start. It's the path's largest rise from a minimum to a later saddle. Each method takes its own largest such value, among the sound states that it calculated, so in HSE06-D3(BJ), RPBE and ωB97M-V on a cluster it's from the path's start to saddle 2.", "eV": {"r²SCAN+rVV10": 0.61, "HSE06-D3(BJ)": 0.7, "rev-vdW-DF2": 0.47, "RPBE": 1.53, "ωB97M-V on a cluster": 0.9}, "agreement": "The slab's 3 methods with dispersion span 0.23 eV, or 38% of r²SCAN+rVV10's value.", "zero_point_term_to_add_eV": {"r²SCAN+rVV10": 0.0}}, {"quantity": "saddle's energy from the gas", "definition": "The energy of saddle 1 less that of the reactants apart. It's negative where the saddle lies below the gas's level. Each method takes its own largest such value, among the sound states that it calculated, so in HSE06-D3(BJ), RPBE and ωB97M-V on a cluster it's from the reactants apart to saddle 2.", "eV": {"r²SCAN+rVV10": 0.35, "HSE06-D3(BJ)": 0.4, "rev-vdW-DF2": 0.2, "RPBE": 1.66, "ωB97M-V on a cluster": 0.68}, "agreement": "The slab's 3 methods with dispersion agree on the sign, and span 0.20 eV, or 57% of r²SCAN+rVV10's value. RPBE, without dispersion, has the same sign as r²SCAN+rVV10.", "zero_point_term_to_add_eV": {"r²SCAN+rVV10": 0.0}}, {"quantity": "reverse barrier", "definition": "The energy of saddle 1 less that of the path's end. It's the largest such rise on the way back from the path's end. Each method takes its own largest such value, among the sound states that it calculated, so in HSE06-D3(BJ), RPBE and ωB97M-V on a cluster it's from the path's end to saddle 2.", "eV": {"r²SCAN+rVV10": 0.85, "HSE06-D3(BJ)": 0.94, "rev-vdW-DF2": 0.82, "RPBE": 0.56, "ωB97M-V on a cluster": 1.13}, "agreement": "The slab's 3 methods with dispersion span 0.12 eV, or 14% of r²SCAN+rVV10's value.", "zero_point_term_to_add_eV": {"r²SCAN+rVV10": -0.02}}, {"quantity": "largest rise", "definition": "Each method's own largest rise from one state to a later one, between the reactants and the products, among the states that it calculated. In r²SCAN+rVV10 it's from the path's start to saddle 1.", "eV": {"r²SCAN+rVV10": 0.61, "HSE06-D3(BJ)": 0.7, "rev-vdW-DF2": 0.47, "RPBE": 1.66, "ωB97M-V on a cluster": 0.9}, "agreement": "The slab's 3 methods with dispersion span 0.23 eV, or 38% of r²SCAN+rVV10's value.", "zero_point_term_to_add_eV": {"r²SCAN+rVV10": 0.0}}, {"quantity": "adsorption energy", "definition": "The energy of the path's start less that of the reactants apart. It's negative where the gas binds, before it reacts. Only places near the reacting sites were searched.", "eV": {"r²SCAN+rVV10": -0.26, "HSE06-D3(BJ)": -0.3, "rev-vdW-DF2": -0.27, "RPBE": 0.12, "ωB97M-V on a cluster": -0.22}, "agreement": "The slab's 3 methods with dispersion agree on the sign, and span 0.04 eV, or 15% of r²SCAN+rVV10's value. RPBE, without dispersion, has the opposite sign to r²SCAN+rVV10.", "zero_point_term_to_add_eV": {"r²SCAN+rVV10": 0.01}}, {"quantity": "reaction energy", "definition": "The energy of the path's end less that of the reactants apart. It's negative where the step releases energy. The product is the minimum in which this path ends, and may not be the lowest.", "eV": {"r²SCAN+rVV10": -0.5, "HSE06-D3(BJ)": -0.55, "rev-vdW-DF2": -0.63, "RPBE": 1.1, "ωB97M-V on a cluster": -0.45}, "agreement": "The slab's 3 methods with dispersion agree on the sign, and span 0.13 eV, or 26% of r²SCAN+rVV10's value. RPBE, without dispersion, has the opposite sign to r²SCAN+rVV10.", "zero_point_term_to_add_eV": {"r²SCAN+rVV10": 0.02}}], "rate_constants": {"about": "log₁₀ of rates in s⁻¹ over one saddle at one site, by harmonic transition-state theory. Each takes its method's energies, and r²SCAN+rVV10's quantum vibrations of the atoms that the zero-point terms cover, with those under 50 cm⁻¹ raised to that. The spread is that of the methods with dispersion. It isn't the whole error, since tunnelling, other paths, anharmonic motion and the other atoms' entropy are left out. None is given where a barrier is too low for the theory, or from a molecule that the method binds by under 3kT. They haven't been checked against measurements, and aren't rates of growth or etching.", "tables": [{"of": "From the gas over saddle 1. It's for a free site and an ideal gas at 1 Torr, and holds while adsorbed molecules mostly desorb again. None is given where they would mostly fill the site. In HSE06-D3(BJ), RPBE and ωB97M-V on a cluster another of the path's rises is larger, so there the step can be slower than this.", "rates": [{"celsius": 25, "log10_per_second": {"r²SCAN+rVV10": -4.7, "HSE06-D3(BJ)": -4.5, "rev-vdW-DF2": -2.1, "RPBE": -19.7, "ωB97M-V on a cluster": -7.6}, "spread_in_decades": 5.5}, {"celsius": 250, "log10_per_second": {"r²SCAN+rVV10": -1.8, "HSE06-D3(BJ)": -1.7, "rev-vdW-DF2": -0.3, "RPBE": -10.3, "ωB97M-V on a cluster": -3.5}, "spread_in_decades": 3.2}, {"celsius": 600, "log10_per_second": {"r²SCAN+rVV10": -0.1, "HSE06-D3(BJ)": 0.0, "rev-vdW-DF2": 0.8, "RPBE": -5.2, "ωB97M-V on a cluster": -1.1}, "spread_in_decades": 1.9}]}, {"of": "From the path's start over saddle 1. The molecule can desorb instead, so this doesn't rank gases by how readily they react. In HSE06-D3(BJ) and ωB97M-V on a cluster another of the path's rises is larger, so there the step can be slower than this.", "rates": [{"celsius": 25, "log10_per_second": {"r²SCAN+rVV10": 2.0, "HSE06-D3(BJ)": 1.5, "rev-vdW-DF2": 4.3, "RPBE": null, "ωB97M-V on a cluster": -0.4}, "spread_in_decades": 4.7}, {"celsius": 250, "log10_per_second": {"r²SCAN+rVV10": 6.4, "HSE06-D3(BJ)": 6.1, "rev-vdW-DF2": 7.7, "RPBE": null, "ωB97M-V on a cluster": 5.0}, "spread_in_decades": 2.7}, {"celsius": 600, "log10_per_second": {"r²SCAN+rVV10": 8.7, "HSE06-D3(BJ)": 8.5, "rev-vdW-DF2": 9.5, "RPBE": null, "ωB97M-V on a cluster": null}}]}, {"of": "Backwards from the path's end over saddle 1. In HSE06-D3(BJ), RPBE and ωB97M-V on a cluster another of the path's rises is larger, so there the step can be slower than this.", "rates": [{"celsius": 25, "log10_per_second": {"r²SCAN+rVV10": -1.2, "HSE06-D3(BJ)": -1.8, "rev-vdW-DF2": -0.8, "RPBE": 10.7, "ωB97M-V on a cluster": -3.4}, "spread_in_decades": 2.6}, {"celsius": 250, "log10_per_second": {"r²SCAN+rVV10": 4.9, "HSE06-D3(BJ)": 4.6, "rev-vdW-DF2": 5.2, "RPBE": 11.7, "ωB97M-V on a cluster": 3.7}, "spread_in_decades": 1.5}, {"celsius": 600, "log10_per_second": {"r²SCAN+rVV10": 8.2, "HSE06-D3(BJ)": 8.0, "rev-vdW-DF2": 8.4, "RPBE": 12.3, "ωB97M-V on a cluster": 7.5}, "spread_in_decades": 0.9}]}]}, "notes": ["A separate search over sites and conformers found no product of this equation alone that lies more than 0.05 eV below this path's."], "states": {"about": "All of these are r²SCAN+rVV10's, unless a key names another method. An atom's number is its place in the cell, and a bonded neighbour is any atom within about 1.3 times the sum of the covalent radii, which at a saddle can be a mere contact. Energies count from the surface before the step, with any arriving gas far away. An imaginary wavenumber is from DFT's curvature along a direction that the optimiser's model gave, so its size is roughly a lower limit. A slab's gap and edges are those of the whole thin slab at its k-points, surface states and underside included, so they aren't the material's own. Those points omit Γ, so they can overstate even the slab's gap, and serve only to compare states. Where a molecule has no bound empty level, its LUMO is a state of its box. The dipole is the whole cell's, and is positive where its positive end is on top. Bader's charges are left out where their basins were doubtful, and on a slab with covalent bonds between like atoms, where their signs can mislead. Hirshfeld's are on another scale, and are usually several times smaller. ", "in_order": [{"state": "the surface before the step", "is": "a minimum", "lengths_Å": {"Ge49–Ge52": 2.52}, "bonded_neighbours_Å": {"Ge49": "Br73 2.30, Ge42 2.45, Ge41 2.45, Ge52 2.52", "Ge52": "Br76 2.30, Ge44 2.45, Ge45 2.45, Ge49 2.52"}, "hirshfeld_charges_e": {"Ge49": 0.09, "Ge52": 0.09}, "gap_eV": {"r²SCAN+rVV10": 1.26, "HSE06-D3(BJ)": 1.64}, "band_edges_from_the_vacuum_eV": {"r²SCAN+rVV10": {"highest_filled": -6.05, "lowest_empty": -4.78}, "HSE06-D3(BJ)": {"highest_filled": -6.3, "lowest_empty": -4.66}}, "dipole_e_Å": -0.91}, {"state": "the arriving gas", "is": "a molecule of Br₂", "lengths_Å": {"Br81–Br82": 2.29}, "bonded_neighbours_Å": {"Br81": "Br82 2.29", "Br82": "Br81 2.29"}, "hirshfeld_charges_e": {"Br81": 0.0, "Br82": 0.0}, "homo_lumo_gap_eV": {"r²SCAN+rVV10": 2.64, "HSE06-D3(BJ)": 3.7}}, {"state": "the path's start", "is": "a minimum", "energy_eV": -0.26, "lengths_Å": {"Ge49–Br81": 4.96, "Ge52–Br82": 6.87, "Br81–Br82": 2.31, "Ge49–Ge52": 2.52}, "bonded_neighbours_Å": {"Ge49": "Br73 2.30, Ge41 2.44, Ge42 2.45, Ge52 2.52", "Ge52": "Br76 2.33, Ge44 2.45, Ge45 2.45, Ge49 2.52", "Br81": "Br82 2.31", "Br82": "Br81 2.31"}, "hirshfeld_charges_e": {"Ge49": 0.09, "Ge52": 0.09, "Br81": -0.03, "Br82": -0.04}, "gap_eV": {"r²SCAN+rVV10": 1.26, "HSE06-D3(BJ)": 1.64}, "dipole_e_Å": -1.06}, {"state": "saddle 1", "is": "a saddle", "energy_eV": 0.35, "lengths_Å": {"Ge49–Br81": 3.12, "Ge52–Br82": 5.33, "Br81–Br82": 2.34, "Ge49–Ge52": 2.69}, "angles_deg": {"Br82–Br81–Ge49": 154, "Ge52–Ge49–Br81": 64, "Br81–Br82–Ge52": 15, "Ge49–Ge52–Br82": 75}, "bonded_neighbours_Å": {"Ge49": "Br73 2.32, Ge42 2.45, Ge41 2.45, Ge52 2.69", "Ge52": "Br76 2.32, Ge44 2.45, Ge45 2.46, Ge49 2.69", "Br81": "Br82 2.34", "Br82": "Br81 2.34"}, "hirshfeld_charges_e": {"Ge49": 0.09, "Ge52": 0.09, "Br81": 0.01, "Br82": -0.04}, "gap_eV": {"r²SCAN+rVV10": 1.12, "HSE06-D3(BJ)": 1.51}, "dipole_e_Å": -0.92}, {"state": "intermediate 1", "is": "a minimum", "energy_eV": 0.06, "lengths_Å": {"Ge49–Br81": 2.53, "Ge52–Br82": 4.18, "Br81–Br82": 2.69, "Ge49–Ge52": 3.36}, "other_bonds_since_the_reactants": "Ge52–Br81 formed"}, {"state": "saddle 2", "is": "a saddle", "energy_eV": 0.34, "lengths_Å": {"Ge49–Br81": 2.51, "Ge52–Br82": 3.38, "Br81–Br82": 2.87, "Ge49–Ge52": 3.79}, "angles_deg": {"Br82–Br81–Ge49": 168, "Ge52–Ge49–Br81": 40, "Br81–Br82–Ge52": 45, "Ge49–Ge52–Br82": 96}, "bonded_neighbours_Å": {"Ge49": "Br73 2.30, Br81 2.51, Ge41 2.43, Ge42 2.43", "Ge52": "Br76 2.32, Br81 2.45, Ge44 2.44, Ge45 2.50", "Br81": "Ge52 2.45, Ge49 2.51, Br82 2.87", "Br82": "Br81 2.87"}, "hirshfeld_charges_e": {"Ge49": 0.1, "Ge52": 0.17, "Br81": 0.11, "Br82": -0.37}, "gap_eV": {"r²SCAN+rVV10": 0.85, "HSE06-D3(BJ)": 1.36}, "dipole_e_Å": -1.31}, {"state": "the path's end", "is": "a minimum", "energy_eV": -0.5, "lengths_Å": {"Ge49–Br81": 2.39, "Ge52–Br82": 2.37, "Br81–Br82": 3.27, "Ge49–Ge52": 4.21}, "bonded_neighbours_Å": {"Ge49": "Br73 2.29, Br81 2.39, Ge41 2.41, Ge42 2.43", "Ge52": "Br82 2.37, Br76 2.46, Br81 2.72, Ge44 2.51, Ge45 2.56", "Br81": "Ge49 2.39, Ge52 2.72", "Br82": "Ge52 2.37"}, "hirshfeld_charges_e": {"Ge49": 0.14, "Ge52": 0.19, "Br81": 0.01, "Br82": -0.12}, "gap_eV": {"r²SCAN+rVV10": 1.07, "HSE06-D3(BJ)": 1.42}, "dipole_e_Å": -0.89, "other_bonds_since_the_reactants": "Ge52–Br81 formed"}]}, "structures": {"about": "Positions in Å of the reacting groups and the atoms that hold them, with the vacuum along +z. The minima and saddles are r²SCAN+rVV10's. The slab is periodic in its plane, so two bonded atoms may be printed a cell apart.", "the path's start": "Ge41 4.30 4.17 14.01; Ge42 7.15 7.01 14.03; Ge44 7.01 1.48 14.03; Ge45 9.84 4.31 14.03; Ge49 6.16 5.15 15.27; Ge52 7.95 3.37 15.28; Br73 5.52 5.72 17.40; Br76 8.46 2.77 17.47; Br81 8.41 5.05 19.69; Br82 8.39 6.76 21.24", "saddle 1": "Ge41 4.32 4.14 13.96; Ge42 7.16 7.00 14.03; Ge44 6.96 1.50 13.96; Ge45 9.82 4.33 14.05; Ge49 6.09 5.19 15.30; Ge52 7.99 3.27 15.31; Br73 4.72 6.23 16.86; Br76 9.00 1.90 16.89; Br81 7.91 5.10 17.83; Br82 8.61 5.83 19.95", "saddle 2": "Ge41 4.25 4.17 13.90; Ge42 7.17 7.01 13.98; Ge44 6.91 1.51 13.97; Ge45 9.97 4.25 14.15; Ge49 5.82 5.44 15.25; Ge52 8.46 2.72 15.41; Br73 4.62 6.73 16.72; Br76 8.70 0.70 16.53; Br81 7.29 4.26 16.92; Br82 9.37 3.28 18.62", "the path's end": "Ge41 4.18 4.17 13.85; Ge42 7.20 7.01 13.96; Ge44 6.95 1.51 14.09; Ge45 9.89 4.17 14.18; Ge49 5.66 5.56 15.15; Ge52 8.57 2.57 15.68; Br73 4.50 6.88 16.61; Br76 8.57 0.23 16.46; Br81 6.61 4.09 16.77; Br82 9.63 3.24 17.70"}, "run_times": ["search for the step's paths with the learned potential PET-MAD and D3(BJ) (82 atoms): 2,594 s on 16 vCPUs (AMD EPYC).", "starts for a second search with the learned potential PET-MAD and D3(BJ) (82 atoms): 191 s on 8 vCPUs (AMD EPYC).", "searches for saddles and their ends with a learned potential, and not DFT (82 atoms): 100 s on one shared H100.", "single points on a second search's paths with the learned potential PET-MAD and D3(BJ) (82 atoms): 38 s on 4 vCPUs (Intel Xeon).", "search for the lowest product with the learned potential PET-MAD and D3(BJ) (82 atoms): 278 s on 16 vCPUs (AMD EPYC).", "first guesses at the step's saddles with the learned potential PET-MAD and D3(BJ) (82 atoms): 211 s on 16 vCPUs (AMD EPYC).", "relaxations with a learned potential, and not DFT (82 atoms): 32 s on one shared H100.", "checks of the proposed structures with the learned potential PET-MAD and D3(BJ) (82 atoms): 12 s on 8 vCPUs (AMD EPYC).", "single points of a molecule or a capped cluster in HSE06-D3(BJ), ωB97M-V, r²SCAN+rVV10, in a triple-zeta basis, in PySCF, 5 runs (23 to 25 atoms): 303 to 449 s each on 32 vCPUs (AMD EPYC, Intel Xeon).", "single points of a molecule or a capped cluster in HSE06-D3(BJ), ωB97M-V, r²SCAN+rVV10, in a triple-zeta basis, in PySCF (2 atoms): 13 s on 8 vCPUs (Intel Xeon)."]}